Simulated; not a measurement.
{"formula": "YMg2Ir", "space_group": "Pnma", "property": "plasma frequency and Fermi velocity", "method": {"name": "r²SCAN", "program": "The DFT code and BoltzTraP2 26.3.1", "known_error": "In our tests on 28 metals, its plasma frequencies missed the measured ones by 13% in the median and were mostly too high, most of all in the magnets Fe and FeSn, at 1.7 and 2.6 times the measured."}, "notes": ["BoltzTraP2 interpolated the bands from 7200 irreducible k-points. The sums over the Fermi surface are at 300 K, without spin–orbit coupling. The plasma frequency is Drude's, unscreened. All electrons are taken to have one mean free path λ, which isn't calculated. Correlations that make electrons heavier are left out."], "values": {"plasma_frequency_eV": 2.45, "rms_fermi_velocity_1e5_m_per_s": 2.8, "resistivity_times_mean_free_path_1e-16_ohm_m2": 25.6, "lowest_plasma_frequency_eV": 2.3, "highest_plasma_frequency_eV": 2.68, "resistivity_times_mean_free_path_along_best_axis_1e-16_ohm_m2": 21.7, "resistivity_times_mean_free_path_along_worst_axis_1e-16_ohm_m2": 28.5}, "structure": {"cell": {"a": 15.39, "b": 8.278, "c": 5.356}, "sites": [["Y", "4c", 0.1073, 0.25, 0.2464], ["Y", "4c", 0.3621, 0.25, 0.5543], ["Mg", "8d", 0.0421, 0.0582, 0.7302], ["Mg", "8d", 0.2111, 0.5581, 0.5441], ["Ir", "4c", 0.1888, 0.25, 0.7412], ["Ir", "4c", 0.4346, 0.25, 0.0536]], "relaxed_in": "r²SCAN", "starting_structure": "a calculated one from the Alexandria database"}, "ground_state": {"method": "r²SCAN", "program": "dft", "energy_above_hull_meV_per_atom": 20, "magnetic_order": "none"}, "notes_on_the_results": {"notes": ["The plasma frequency is 2.68 eV along b, 2.35 along c and 2.30 along a, with a root mean square of 2.45. On their own k-mesh, these sums have 0.62 states per eV and atom at the Fermi level.", "The resistivity times λ is 21.7 × 10⁻¹⁶ Ω m² along b, 27.9 along c and 28.5 along a, with a harmonic mean of 25.6."]}, "run_times": {"this_property": ["r²SCAN single point with band energies, 29 runs (32 atoms, 72 k-points): from 34 s (bands at 32 k-points) to 6.8 min (bands at 600 k-points) on 16 vCPUs, summing to 99 min.", "BoltzTraP2, band interpolation and Boltzmann transport, 6 runs (32 atoms, 14 bands): from 3 s (32 irreducible k-points) to 40 s (2,634 irreducible k-points) on 4 vCPUs (Intel Xeon), summing to 71 s.", "BoltzTraP2, band interpolation and Boltzmann transport (32 atoms, 14 bands, 7,200 irreducible k-points): 3.0 min on 32 vCPUs (AMD EPYC).", "Together these used 28 vCPU-hours."]}}